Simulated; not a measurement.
{"material": "amorphous In₀.₇Lu₀.₃O₀.₉₁N₀.₃₉ on GaN", "family": "amorphous insulators on GaN and silicon carbide", "design": {"channel": "GaN", "host": "In", "guest": "Lu", "share": 0.3, "nitrogen": 0.3}, "what": "band alignment of amorphous In₀.₇Lu₀.₃O₀.₉₁N₀.₃₉ on GaN(0001)", "method": "The line-up is the mean of 10 stacks in r²SCAN, and the insulator's edges are the median of 6 vibrating cells in dielectric-dependent PBE0. All were quenched with the learned potential PET-MAD. The channel's edges are HSE06's, with spin–orbit coupling. The code is our DFT code, but for the channel's lattice and spin–orbit shift and the permittivity, which are VASP's. The interfaces are abrupt, with no interlayer. A stack has a gap if r²SCAN gives it over 0.3 eV at its one k-point. The others are averaged in, and the barriers are unsound if they are the majority. The optical permittivity is from r²SCAN in VASP.", "check_against_measurements": {"summary": "Barriers for holes were compared with 18 photoemission values from three groups, mostly of simple oxides on GaN. A change of insulator within one group's values was 0.63 eV off, against 1.03 eV for predicting no change, but among the metal oxides alone it was hardly better than predicting no change. Barriers for electrons failed the same check (1.6 eV off, no better than no change), and oxynitrides, the interface's own dipole and the other properties are unchecked.", "properties": {"barrier for holes": {"bar": "missed, with an error in a change of 0.63 eV, where 0.5 was allowed and predicting no change gives 1.03", "least_change_taken_as_resolved": "0.65 eV"}}, "failed": {"barrier for electrons": "an error in a change of 1.63 eV, against a bar of 0.50 and 1.60 for predicting no change"}}, "known_limit": "Against 12 measured cases on GaN and SiC, ten of this method's conduction edges were within about 0.8 eV, as often high as low. MgO's was about 3 eV too low, and that of an oxide of Al and Ti 1.5 eV too high. So a change in the barrier for electrons between insulators was no better than predicting none.", "caveats": ["By our own rule, a cell is partly crystallised if its cations' strongest Bragg peak is over half a perfect crystal's. Glassy ones have 0.15 to 0.4 of it, and some lie between.", "The hybrid's gaps of these glasses can miss those of real films by about 2 eV either way. Silica's is 9.9 eV against a measured 8.9 (Afanas'ev and Stesmans, 2000), and MgO's barriers on GaN are 2.3 eV for holes and 0.1 for electrons, against a measured 1.2 and 2.8 (Supardan and colleagues, 2019)."], "percent_of_stacks_with_a_gap": 70.0, "channel_gap_ev": 3.154, "values": {"electron_barrier_ev": -1.301, "hole_barrier_ev": 0.148, "insulator_gap_ev": 2.001, "density_g_cm3": 7.467, "optical_permittivity": 5.345}, "standard_errors_of_sampling": {"electron_barrier_ev": 0.114, "hole_barrier_ev": 0.116, "insulator_gap_ev": 0.051, "density_g_cm3": 0.044, "optical_permittivity": 0.068}, "partly_crystallised_but_counted_with_the_rest": {"stacks": "0 of 10", "cells_of_the_glass": "0 of 6"}, "definitions": "The barrier for holes is the channel's valence edge less the insulator's, and that for electrons is the insulator's conduction edge less the channel's. By our own rule, the glass's valence edge passes over one filled level for every 20 anions, which in oxides usually puts it 0.2 to 0.7 eV under the highest, and with nitrogen can put it further. Its conduction edge passes over up to as many empty levels that are spread over fewer than ten atoms.", "run_times": ["r²SCAN and HSE06 on the channel's crystal in our DFT code (4 atoms): 11 s on 16 vCPUs (Intel Xeon).", "melt, quench and vibrations of the glass with PET-MAD, 6 runs (115 atoms): 1,849 to 3,394 s each on 4 vCPUs (AMD EPYC).", "r²SCAN relaxation of the glass in our DFT code, 6 runs (115 atoms): 380 to 664 s each on 16 vCPUs (AMD EPYC, Intel Xeon).", "levels of the glass in our DFT code, once with HSE06 and twice with dielectric-dependent PBE0, 6 runs (115 atoms): 629 to 1,023 s each on 16 vCPUs (AMD EPYC, Intel Xeon).", "melt and quench of the insulator on the channel with PET-MAD, 10 runs (298 atoms): 727 to 1,583 s each on 16 vCPUs (AMD EPYC, Intel Xeon).", "r²SCAN relaxation of the stack in our DFT code, 10 runs (388 atoms): 654 to 1,577 s each on 16 vCPUs (AMD EPYC, Intel Xeon)."]}